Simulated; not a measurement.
{"formula": "NaCuO2", "space_group": "C2/m", "property": "band gap", "method": {"name": "HSE06, without phonons or spin–orbit coupling, but for the values that name the coupling", "program": "dft", "known_error": "In our one test on a compound with trivalent Cu, Ag or Au, the mixed-valent AgO, HSE06's gap was a few tenths of an eV narrower than the measured one, though it often overstates other metals' gaps between d levels."}, "notes": ["If this gap lies between the filled and the empty d levels of Cu, HSE06 may overstate it, since in pyrite it sets such levels over 1 eV farther apart than GW does (Zhang and Jiang, 2021, Front. Chem. 9, 747972).", "HSE06's band edges were sought on its k-mesh, at points where the ground state's bands lie at or near their edges, and where its own levels pointed to a narrower gap. So a place that symmetry doesn't fix is usually taken from those bands, and is only rough.", "Coordinates of k are in the reciprocal axes of the conventional cell."], "structure": {"cell": {"a": 6.387, "b": 2.729, "c": 6.167, "beta": 122.13}, "sites": [["Na", "2a", 0, 0, 0], ["Cu", "2d", 0, 0.5, 0.5], ["O", "4i", 0.1589, 0, 0.727]], "relaxed_in": "r²SCAN", "starting_structure": "a measured one from the Crystallography Open Database"}, "values": {"band_gap_eV": 2.52, "gap_type": "indirect", "valence_top_at": "zone-boundary point k = (0, 0, 0.5)", "conduction_bottom_at": "near k = (0, 0.28, 0.5)", "least_direct_gap_eV": 2.91, "least_direct_gap_at": "near k = (0, 0.28, 0.5)", "band_gap_with_spin_orbit_eV": 2.52}, "ground_state": {"method": "r²SCAN", "program": "dft", "energy_above_hull_meV_per_atom": 0, "band_gap_eV": 0.86, "magnetic_order": "none"}, "notes_on_the_results": {"notes": ["Spin–orbit coupling doesn't change the gap in r²SCAN on this structure, and so is taken not to change HSE06's.", "In hindsight, the test on AgO probably shows no error of HSE06's."]}, "run_times": {"this_property": ["HSE06 single point with band energies (4 atoms, 432 k-points, bands at 9 k-points): 11 s on 16 vCPUs (AMD EPYC).", "r²SCAN+SOC single point with band energies (4 atoms, 384 k-points, with a search for the band edges over many further k-points): 7 s on 16 vCPUs (AMD EPYC).", "Together these used 4.8 vCPU-minutes.", "Of these, the runs added for a study of the band edges with spin–orbit coupling (methods run: r²SCAN+SOC) used 1.9 vCPU-minutes.", "A calculation may also rest on runs that weren't added for it."]}}